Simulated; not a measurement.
{"formula": "SrCuGa2Si", "space_group": "Imm2", "property": "Bader charges", "method": {"name": "r²SCAN, with Bader's analysis of the density", "program": "our DFT code", "known_error": "In our tests on over 100 crystals, our DFT code's and VASP's mean charges of an element differed by 0.01 e in the median, and by about 0.3 e at most, in perchlorates, where our DFT code's match a calculation with all the electrons."}, "notes": ["Sites are numbered by element in the order of the structure's list, and are given only where an element's atoms differ by 0.05 e or more.", "A Bader charge is not an oxidation state: in a salt it's usually smaller, and in an alloy it also counts how the atoms share the space.", "Our own script averages the atoms' charges, and gives any maximum of the density on a bond between two like atoms of a non-metal or metalloid to those atoms.", "Electrons between the atoms, as in an electride, count as an atom's unless the density has a maximum there."], "structure": {"cell": {"a": 4.182, "b": 4.258, "c": 10.597}, "sites": [["Sr", "2a", 0, 0, 0], ["Cu", "2b", 0, 0.5, 0.2589], ["Ga", "2a", 0, 0, 0.6185], ["Ga", "2b", 0, 0.5, 0.7492], ["Si", "2a", 0, 0, 0.3813]], "relaxed_in": "r²SCAN", "starting_structure": "a calculated one from the Alexandria database"}, "values": {"mean_charges_e": {"Sr": 1.34, "Cu": -0.26, "Ga": -0.2, "Si": -0.68}, "charges_of_unlike_sites_e": {"Ga1": -0.36, "Ga2": -0.04}, "mean_basin_volumes_Å3": {"Sr": 18.0, "Cu": 16.6, "Ga": 19.0, "Si": 21.7}}, "ground_state": {"method": "r²SCAN", "program": "our DFT code", "energy_above_hull_meV_per_atom": 41, "magnetic_order": "none"}, "run_times": {"this_property": ["Our DFT code, r²SCAN single point with Bader charges (5 atoms, 960 k-points): 27 s on 4 vCPUs (AMD EPYC)."]}}